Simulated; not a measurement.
{"formula": "LuTaO4", "space_group": "C2/c", "property": "point defect", "of": {"defect": "Gd on Lu's site"}, "method": {"name": "HSE06 supercell at one k-point, with the atoms held where r²SCAN left them after a search in PBEsol, and corrected for its size, with the 4f electrons of Gd held in the core, as many as Gd³⁺ has", "program": "VASP 6.6.1, with our DFT code for the band gap and the permittivities, and pydefect 0.10.1 for the correction", "known_error": "This sort of defect wasn't checked systematically, but donors' levels deeper than 0.1 eV were 0.3 eV from measured ones on average, and anion vacancies' 0.5 eV; any level at which the 4f shell of Gd gains or loses an electron is missing, and so is any charge that needs one."}, "notes": ["Charges from +2 to −2 were calculated, in a supercell of 60 atoms whose images lie 9.7 Å apart. There, at one mean-value k-point, away from Γ, VASP relaxed 15 defect structures with PBEsol, and then, with r²SCAN, the best at each charge that the defect held. A relaxation stops, often at its first step in the second functional, once it is predicted to gain under 4 meV more in the first or 8 meV in the second, and that gain is counted. One that runs out of steps may have up to 50 meV left. The size correction (after Kumagai and Oba) uses a static permittivity of 14 to 29 by axis.", "An electron that might trap itself beside it wasn't sought.", "The remaining notes are on the crystal's structure and ground state.", "In a wide-gap oxide of Ti, V, Nb, Ta, Mo or W, the gap in r²SCAN is typically 0 to 15% below the measured edge of absorption, by our tests."], "caution": "Some of these results are doubtful; see the notes after them.", "values": {"stable_charges": null, "transition_levels": null}, "structure": {"cell": {"a": 6.918, "b": 10.831, "c": 5.025, "beta": 131.04}, "sites": [["Lu", "4e", 0, 0.1314, 0.25], ["Ta", "4e", 0, 0.6033, 0.25], ["O", "8f", 0.1612, 0.2887, 0.6608], ["O", "8f", 0.246, 0.4684, 0.2173]], "relaxed_in": "r²SCAN", "starting_structure": "a calculated one from the Materials Project"}, "ground_state": {"method": "r²SCAN", "program": "our DFT code", "energy_above_hull_meV_per_atom": 0, "magnetic_order": "none"}, "notes_on_the_results": {"notes": ["VASP then ran HSE06 on two of the defect's structures and on the perfect cell, with the atoms held. Those are the states that were stable in r²SCAN or might become so, and the hybrid hasn't tested any other charge. The valence-band top is the perfect cell's highest level, moved by r²SCAN's step from its k-point to the true top, and the gap of 5.7 eV is HSE06's by our DFT code. These values leave out spin–orbit coupling, which narrows the ground state's gap by 0.05 eV.", "Its levels in HSE06 aren't settled, since the study in r²SCAN, with self-interaction taken out, traps a hole on it, and the hybrid binds it less than that study does, and by under 0.6 eV if at all, on a structure from that study.", "Counting from the valence-band top, the study from r²SCAN's energies, in the same gap, has (+1/0) at 0.40 eV. That study's energy at a charge of +1 isn't plain r²SCAN's, whose self-interaction tends to spread a carrier. The trapped hole's energy is taken from its orbital, as calculated in the same structure without that carrier. Not all of that study's levels are settled.", "These further numbers aren't settled. By HSE06's own states, at +1 and 0, (+1/0) lies 0.23 eV above the valence-band top.", "Another form of this crystal is 3 meV per atom lower, so this one may be unstable to a distortion that this supercell can't hold."]}, "run_times": {"this_property": ["Our DFT code, r²SCAN single point (12 atoms, 75 k-points): 8 s on 4 vCPUs (AMD EPYC).", "Our DFT code, HSE06 single point with band energies (12 atoms, 45 k-points, bands at 4 k-points): 45 s on 16 vCPUs (AMD EPYC).", "Our DFT code, r²SCAN single point with band energies (12 atoms, 147 k-points, bands at 4 k-points): 12 s on 4 vCPUs (AMD EPYC).", "Our DFT code, r²SCAN DFPT Γ-point phonons, permittivity and Born charges with their ground state (12 atoms, 75 k-points, further k-points of its own for the field's response): 20 s on 16 vCPUs (AMD EPYC).", "pydefect, finite-size charge corrections, 21 runs: 2 to 4 s each on 4 vCPUs (AMD EPYC), summing to 58 s.", "Its runs, timed or not, include those on the perfect crystal, and the semilocal search for the defect's structures."]}}